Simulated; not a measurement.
{"formula": "Y5S6", "space_group": "C2/m", "property": "relaxed structure and formation energy", "method": {"name": "r²SCAN", "program": "dft", "known_error": "On compounds other than oxides and halides in our tests, it missed measured formation enthalpies by 0.06 eV per atom and volumes by 1.6% on average. Its competing phases and elements may have used any of our builds. Put on one zero, their energies agreed within 0.13 meV per atom in nine of ten, but about one magnetic run in fifty ended in another state."}, "notes": ["A learned potential took the relaxation's first steps, and DFT finished it. No distortion of lower symmetry was looked for, except any that an order of spins or orbitals brings, so the crystal may be unstable against one.", "The hull is built from a list of measured and predicted phases of these elements, in the same method. Most of those were relaxed by a learned potential and then loosely by DFT, which in a few left the potential's cell as it was.", "In our tests the cohesive energies of 22 transition metals missed by 0.4 eV per atom on average, and a compound carries its elements' errors in proportion.", "The states at the Fermi level are averaged over about 0.1 eV.", "A label such as Y1 counts that element's sites, in the structure's order.", "The formation energy is relative to hcp Y (ferromagnetic in r²SCAN, unlike the real metal; the moments lower that metal by about 40 meV per Y atom) and orthorhombic S₈.", "Our list of phases has no other structure of this formula, so none was compared."], "values": {"formation_energy_eV_per_atom": -2.369, "energy_above_hull_meV_per_atom": 0, "cohesive_energy_eV_per_atom": 5.85, "band_gap_eV": 0.0, "states_at_fermi_level_per_eV_per_atom": 0.37, "unenhanced_sommerfeld_coefficient_mJ_per_K2_per_mol_of_atoms": 0.87, "density_g_per_cm3": 4.21, "volume_Å3_per_atom": 22.85, "magnetic_order": "none", "dimensions_of_bonding": 3, "is_polar": false, "nearest_neighbours_Å": {"Y–S": 2.74}, "neighbours": {"Y1": "6 S (4 at 2.75 and 2 at 2.77 Å) [YS₆ octahedron]", "Y2": "6 S (2 at 2.74, 2 at 2.75 and 2 at 2.77 Å) [YS₆ octahedron]", "Y3": "6 S (2 at 2.74 and 4 at 2.76 Å) [YS₆ octahedron]", "S1": "5 Y (4 at 2.74 and 1 at 2.77 Å)", "S2": "5 Y (2 at 2.75, 2 at 2.76 and 1 at 2.77 Å)"}, "shortest_distances_of_other_pairs_Å": {"Y–Y": 3.81}, "lowest_mixture_of_other_formulas": [{"formula": "Y7S8", "space_group": "Fm-3m", "share_of_atoms": 0.682, "formation_energy_eV_per_atom": -2.345, "structure_is_by_analogy": true}, {"formula": "Y3S4", "space_group": "C2/m", "share_of_atoms": 0.318, "formation_energy_eV_per_atom": -2.388, "structure_is_by_analogy": true}], "energy_above_that_mixture_meV_per_atom": -10}, "structure": {"cell": {"a": 6.761, "b": 11.697, "c": 6.74, "beta": 109.44}, "sites": [["Y", "2a", 0, 0, 0], ["Y", "4g", 0, 0.3373, 0], ["Y", "4h", 0, 0.1664, 0.5], ["S", "4i", 0.2491, 0, 0.746], ["S", "8j", 0.2482, 0.1676, 0.2478]], "relaxed_in": "r²SCAN", "before_relaxation": {"source": "a calculated one from the Alexandria database", "space_group": "C2/m", "cell": {"a": 6.789, "b": 11.715, "c": 6.751, "beta": 109.52}, "sites": [["Y", "2a", 0, 0, 0], ["Y", "4g", 0, 0.3372, 0], ["Y", "4h", 0, 0.1655, 0.5], ["S", "4i", 0.2498, 0, 0.746], ["S", "8j", 0.2491, 0.1671, 0.2486]]}}, "notes_on_the_results": {"notes": ["Through their 6 S, Y1 and Y2 each share edges with 10 Y, and corners with 4 Y (Y–S–Y 178 to 179°). Through its 6 S, Y3 shares edges with 9 Y, and corners with 6 Y (Y–S–Y 178 to 179°).", "The relaxed crystal is itself among the listed phases, one from Alexandria.", "No lower state came from starting with parallel spins."]}, "run_times": {"relaxation_and_ground_state": ["The learned potential PET-MAD, first guess at the structure, which DFT may not use (11 atoms): 19 s on 4 vCPUs (Intel Xeon).", "r²SCAN single point, 2 runs (11 atoms): 11 s (135 k-points, light settings) and 18 s (36 k-points, spin-polarised) on 4 vCPUs (AMD EPYC).", "r²SCAN single point, 3 runs (11 atoms): from 8 s (135 k-points, spin-polarised, light settings) to 11 s (360 k-points) on 16 vCPUs (AMD EPYC), summing to 29 s.", "r²SCAN relaxation, 2 runs (11 atoms, 4 steps): 13 s (180 k-points) and 16 s (360 k-points) on 16 vCPUs (AMD EPYC).", "r²SCAN single point with band energies (11 atoms, 192 k-points, bands at 272 k-points): 14 s on 16 vCPUs (AMD EPYC).", "Together these used 22 vCPU-minutes."]}}